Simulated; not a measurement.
{"formula": "Ni8Zn", "space_group": "I4/mmm", "property": "plasma frequency and Fermi velocity", "method": {"name": "r²SCAN", "program": "The DFT code and BoltzTraP2 26.3.1", "known_error": "In our tests on 28 metals, its plasma frequencies missed the measured ones by 13% in the median and were mostly too high, most of all in the magnets Fe and FeSn, at 1.7 and 2.6 times the measured."}, "notes": ["BoltzTraP2 interpolated the bands from 210 irreducible k-points. The sums over the Fermi surface are at 300 K, without spin–orbit coupling. The plasma frequency is Drude's, unscreened. All electrons are taken to have one mean free path λ, which isn't calculated. Correlations that make electrons heavier are left out.", "These are the figures of the magnetic order that is given, and can change much with that order.", "The remaining notes are on the crystal's structure and ground state.", "r²SCAN can give a metal moments that are too large, or that the real one lacks, and can choose the wrong order."], "values": {"plasma_frequency_eV": 5.63, "rms_fermi_velocity_1e5_m_per_s": 3.47, "resistivity_times_mean_free_path_1e-16_ohm_m2": 7.84, "lowest_plasma_frequency_eV": 5.52, "highest_plasma_frequency_eV": 5.68, "resistivity_times_mean_free_path_along_best_axis_1e-16_ohm_m2": 7.83, "resistivity_times_mean_free_path_along_worst_axis_1e-16_ohm_m2": 7.85, "spin_polarisation_of_current_percent": 65}, "structure": {"cell": {"a": 7.424, "c": 3.497}, "sites": [["Ni", "8h", 0.3311, 0.3311, 0], ["Ni", "8i", 0.3354, 0, 0], ["Zn", "2a", 0, 0, 0]], "relaxed_in": "r²SCAN", "starting_structure": "a calculated one from the Alexandria database"}, "ground_state": {"method": "r²SCAN", "program": "dft", "energy_above_hull_meV_per_atom": 22, "magnetic_order": "ferromagnetic"}, "notes_on_the_results": {"notes": ["The plasma frequency is 5.68 eV in the ab plane and 5.52 along c, with a root mean square of 5.63.", "The resistivity times λ is 7.83 × 10⁻¹⁶ Ω m² in the ab plane and 7.85 along c, with a harmonic mean of 7.84.", "The mean plasma frequency is 5.11 eV for the majority spin and 2.36 eV for the minority spin, which add in squares. In these sums the two spins have 0.16 and 0.92 states per eV and atom, with root-mean-square velocities of 8.18 and 1.58 × 10⁵ m/s. With one relaxation time, the current's spin polarisation is 65%, in favour of the majority spin."]}, "run_times": {"this_property": ["r²SCAN single point with band energies, 3 runs (9 atoms, 1,029 k-points, spin-polarised): from 10 s (bands at 110 k-points) to 45 s (bands at 320 k-points) on 16 vCPUs, summing to 65 s.", "BoltzTraP2, band interpolation and Boltzmann transport, 2 runs (9 atoms, 17 bands): 38 s (210 irreducible k-points) and 42 s (110 irreducible k-points) on 4 vCPUs (Intel Xeon).", "Together these used 23 vCPU-minutes."]}}